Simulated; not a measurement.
{"formula": "SrSbO2Te", "space_group": "Cmcm", "property": "electric field gradients and quadrupole couplings", "method": {"name": "r²SCAN", "program": "dft", "known_error": "In our tests on 74 crystals, none a known magnet or with a U, 83 quadrupole couplings lay typically 10% from the measured ones, but small ones can be far off, and in four salts with nearly degenerate d orbitals Fe's Mössbauer splittings were mostly 1.6 to 3 times too large."}, "notes": ["The gradients are for atoms at rest. Vzz is the tensor's principal value of largest size. A coupling is the size of eQVzz/h, for the isotope's tabulated quadrupole moment Q (Stone, IAEA, INDC(NDS)-0833, 2021).", "Spin–orbit coupling is left out, which can move the gradients at and beside Sb and Te. In our tests it moved some heavy elements' by next to nothing, and Bi's in Bi₂Se₃ by over half.", "The gradients are those of the magnetic state, whose order, uneven filling of the orbitals or slight distortion can give a site a gradient or an asymmetry that the structure's symmetry forbids. Where it makes a site's atoms differ, the largest is given. An NQR line leaves out the hyperfine field of that order, which would split it.", "The remaining notes are on the crystal's structure and ground state.", "Where the moments lie on non-metals, the gap in r²SCAN can be far narrower than a hybrid functional's.", "With spin–orbit coupling a gap in r²SCAN is usually too narrow, so it needn't be nearer the real one than the gap without.", "r²SCAN can choose the wrong magnetic order, or give one to a crystal that really has none."], "caution": "The crystal's structure or ground state is in some doubt; see the notes after the results.", "values": {"sites": {"Sr": {"Vzz_1e21_V_per_m2": 1.62, "asymmetry": 0.04, "isotope": "87Sr", "quadrupole_coupling_size_MHz": 12.0, "highest_NQR_line_MHz": 2.0}, "Sb": {"Vzz_1e21_V_per_m2": -27.9, "asymmetry": 0.22, "Vzz_axis": "along b", "isotope": "121Sb", "quadrupole_coupling_size_MHz": 367, "highest_NQR_line_MHz": 109}, "O": {"Vzz_1e21_V_per_m2": 6.54, "asymmetry": 0.59, "isotope": "17O", "quadrupole_coupling_size_MHz": 4.05, "highest_NQR_line_MHz": 1.15}, "Te": {"Vzz_1e21_V_per_m2": -44.8, "asymmetry": 0.13}}}, "structure": {"cell": {"a": 5.575, "b": 15.137, "c": 5.409}, "sites": [["Sr", "4c", 0, 0.0962, 0.25], ["Sb", "4c", 0, 0.4367, 0.25], ["O", "8e", 0.2727, 0, 0], ["Te", "4c", 0, 0.7508, 0.25]], "relaxed_in": "r²SCAN", "starting_structure": "a calculated one from the Alexandria database"}, "ground_state": {"method": "r²SCAN", "program": "dft", "energy_above_hull_meV_per_atom": 86, "magnetic_order": "antiferromagnetic"}, "notes_on_the_results": {"notes": ["By Löwdin's projections, Sb's p orbital along the axis of Vzz holds 0.88 electrons, and the two across it 0.54 each on average. These counts move charge from anions to cations, so they compare only between sites with like neighbours, and to about 0.03 electron. In our tests such counts followed large changes of a gradient, but not always those of about 10%.", "The remaining notes are on the crystal's structure and ground state.", "In its magnetic order, a distortion strains the crystal by up to 0.2% and shifts atoms by up to 0.08 Å, which is averaged out in the structure that is given.", "The moments vanish in a run with spin–orbit coupling, so the magnetic order that is given may exist only without it."]}, "run_times": {"this_property": ["r²SCAN single point with electric field gradients (20 atoms, 240 k-points, spin-polarised): 80 s on 16 vCPUs (AMD EPYC).", "r²SCAN single point (20 atoms, 240 k-points, spin-polarised): 95 s on 16 vCPUs (AMD EPYC).", "Together these used 47 vCPU-minutes."]}}